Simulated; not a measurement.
{"formula": "SrAs2O6", "space_group": "P-31m", "property": "Seebeck coefficient against doping and temperature", "of": {"carriers": "electrons"}, "method": {"name": "Boltzmann equation at a constant relaxation time, on HSE06's bands with spin–orbit coupling, as our own script fitted them to its levels and r²SCAN's", "program": "The DFT code and BoltzTraP2 26.3.1"}, "notes": ["BoltzTraP2 interpolated the bands from 108 k-points that symmetry leaves distinct, and misses further points near the edges by about 3 meV.", "Each mass is that of one parabolic band with as many electrons and the same conductivity or Seebeck coefficient.", "The values without an axis are for grains of all orientations side by side.", "While one sign of carrier conducts, the coefficient depends on how the relaxation time changes with energy, and not on its length. The second set of values has scattering in proportion to the density of states, which in doped crystals missed measurements by more, nearly always falling short, and sometimes had the wrong sign.", "The highest power factor is sought among the dopings of 10¹⁷ to 10²¹ per cm³ that give the coefficient the carriers' own sign, and leave the Fermi level within 0.5 eV of the gap.", "Doping only moves the Fermi level in the static crystal's bands, which is crude at 10²¹ per cm³. Phonon drag and polarons are left out, and whether the crystal can be so doped or so heated isn't calculated.", "The remaining notes are on the crystal's structure and ground state.", "The gap in r²SCAN is typically 20 to 30% too narrow, by our tests."], "caution": "Some of these results are doubtful; see the notes after them.", "structure": {"cell": {"a": 4.871, "c": 5.461}, "sites": [["Sr", "1a", 0, 0, 0], ["As", "2d", "1/3", "2/3", 0.5], ["O", "6k", 0.3829, 0, 0.31]], "relaxed_in": "r²SCAN", "starting_structure": "a calculated one from the Materials Project"}, "values": {"net_doping_per_cm3": [1e+18, 1e+19, 1e+20, 1e+21], "seebeck_coefficient_microvolt_per_K": {"300 K": [-394, -204, -64, null], "600 K": [-484, -289, -118, null], "900 K": [-538, -342, -160, null]}, "seebeck_coefficient_with_scattering_by_density_of_states_microvolt_per_K": {"300 K": [-343, -160, -39, null], "600 K": [-433, -240, -78, null], "900 K": [-484, -289, -111, null]}, "seebeck_coefficient_by_axis_microvolt_per_K": {"a": {"300 K": [-394, -204, -64, null], "600 K": [-485, -290, -119, null], "900 K": [-539, -343, -161, null]}, "c": {"300 K": [-393, -203, -63, null], "600 K": [-483, -287, -116, null], "900 K": [-535, -339, -156, null]}}, "conductivity_over_relaxation_time_1e18_per_ohm_m_s": {"300 K": [0.061, 0.6, 5.6, null], "600 K": [0.058, 0.58, 5.5, null], "900 K": [0.055, 0.55, 5.3, null]}, "conductivity_over_relaxation_time_by_axis_1e18_per_ohm_m_s": {"a": {"300 K": [0.068, 0.67, 6.3, null], "600 K": [0.065, 0.65, 6.1, null], "900 K": [0.062, 0.62, 5.9, null]}, "c": {"300 K": [0.047, 0.46, 4.3, null], "600 K": [0.044, 0.44, 4.1, null], "900 K": [0.042, 0.42, 3.9, null]}}, "fermi_level_above_the_conduction_band_bottom_eV": {"300 K": [-0.05, 0.02, 0.16, null], "600 K": [-0.16, -0.04, 0.15, null], "900 K": [-0.29, -0.11, 0.12, null]}, "conductivity_mass_in_electron_masses": {"300 K": [0.46, 0.47, 0.5, null], "600 K": [0.49, 0.49, 0.52, null], "900 K": [0.51, 0.51, 0.54, null]}, "seebeck_mass_in_electron_masses": {"300 K": [0.46, 0.46, 0.47, null], "600 K": [0.47, 0.47, 0.48, null], "900 K": [0.47, 0.47, 0.48, null]}, "highest_power_factor_over_relaxation_time_1e10_W_per_m_K2_s": {"300 K": 2.8, "600 K": 7.7, "900 K": 14}, "doping_at_that_power_factor_per_cm3": {"300 K": 3e+19, "600 K": 8e+19, "900 K": 1e+20}, "seebeck_coefficient_at_that_power_factor_microvolt_per_K": {"300 K": -130, "600 K": -135, "900 K": -139}, "gap_of_these_bands_eV": 5.6}, "ground_state": {"method": "r²SCAN", "program": "dft", "energy_above_hull_meV_per_atom": 0, "magnetic_order": "none"}, "notes_on_the_results": {"notes": ["The bands are r²SCAN's, corrected by a fit to HSE06's own levels at 44 k-points. Near the edges the fit misses a point that is left out of it by about 8 meV, on average.", "The bands have a gap of 5.60 eV, against a gap of 4.41 eV in r²SCAN with spin–orbit coupling.", "Within 0.3 eV of their bottom, the conduction bands have minima at Γ (one valley). Near the valence band's top the fit misses one of HSE06's own levels by 30 meV.", "A null Seebeck coefficient at one doping is where the Fermi level would lie over 0.5 eV beyond the gap, which wasn't calculated."], "on_the_method": {"known_error": "In our only tests with gaps over 1 eV in r²SCAN, on three oxides and TiCoSb, whose gaps reach 2.2 eV, it fell short of all 14 measured coefficients, typically by a third."}}, "run_times": {"this_property": ["r²SCAN+SOC single point with band energies, 2 runs (9 atoms, 96 k-points): 10 s (bands at 55 k-points) and 12 s (bands at 86 k-points) on 16 vCPUs (AMD EPYC).", "r²SCAN+SOC single point with band energies, 3 runs (9 atoms, 96 k-points): from 14 s (bands at 6 k-points) to 18 s (bands at 13 k-points) on 4 vCPUs (AMD EPYC), summing to 48 s.", "Gaussian-process model of a hybrid's correction to the bands, 3 runs: 1 to 2 s each on 4 vCPUs (AMD EPYC), summing to 5 s.", "HSE06+SOC single point with band energies, 2 runs (9 atoms, 4×4×4 k-mesh, light settings): 76 s (bands at 13 k-points) and 84 s (bands at 18 k-points) on 16 vCPUs (AMD EPYC).", "BoltzTraP2, band interpolation and Boltzmann transport (9 atoms, 9 bands, 108 irreducible k-points): 11 s on 4 vCPUs (AMD EPYC).", "BoltzTraP2, band interpolation and search for valleys (9 atoms, 9 bands, 108 irreducible k-points): 4 s on 4 vCPUs (AMD EPYC).", "Together these used 53 vCPU-minutes."]}}